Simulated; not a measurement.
{"title": "A matched pair for the selective deposition of Ru: Ru(tmm)(CO)₃, with hexyne as the inhibitor, on Ru(0001) and on ZrO₂", "precursor": "Ru(tmm)(CO)₃ [tricarbonyl(trimethylenemethane)ruthenium]", "inhibitor": "hexyne [3-hexyne]", "co-reactant": "H₂ [hydrogen]", "series": ["Selective deposition: Ru(tmm)(CO)₃ [tricarbonyl(trimethylenemethane)ruthenium], after each inhibitor, on two surfaces. The first is bare Ru(0001), and the second is hydroxylated monoclinic ZrO₂(-111), with 4.5 bridging OH per nm²", "Selective deposition: Ru(tmm)(CO)₃ [tricarbonyl(trimethylenemethane)ruthenium], after hexyne [3-hexyne], on two surfaces. The first is bare Ru(0001), and the second is each member in turn"], "method": "Plane-wave PAW DFT, on periodic slabs. Learned potentials quenched any glass and proposed the poses and paths, and r²SCAN+rVV10 refined the lowest, so it gives the structures, bond lengths and charges. The other functionals' energies are single points on those structures, with hybrids only where the slab has a gap. A lower pose or path may exist, and only a few sorts of first reaction were searched. On a layer those were up to three sorts at what is left of the surface, and one attack on the inhibitor.", "known_errors": "Such calculations failed our test of whether they predict a measured selectivity. A kinetic rule, which we fixed beforehand, turned their energies into a call of growth on one surface, on the other, or with no selectivity. It was right for 22 of 50 published cases (44%), where always saying “no selectivity” is right for 25. Of the 25 selective cases it got 6 and had 3 backwards, and it called 9 of the other 25 selective. Where all the functionals agreed it was right for 19 of 38. On 24 further cases it got 11, as does that same guess. This tests the slabs, the energies and that rule together, and says nothing of any one energy's accuracy. The simpler comparisons of rates that are given here weren't tested themselves, and neither they nor the methods' agreement should be read as a forecast of whether or where a film grows. Each surface is one small, ideal patch, which is taken to stay as it is. A rate is that of the most reactive site that was found, however scarce, so a face with few such sites can seem as reactive as one with many. Steps, grain boundaries, dirt, later reactions, the precursor's decomposition in the gas and the growth of nuclei are left out, so a ratio of first steps' rates isn't a film's selectivity. This method's transition states missed our check against measurements: r²SCAN+rVV10 put 18 of 19, mostly of small molecules on silicon and metals, lower against the gas than experiments do, and was off by 0.38 eV on average (76% of their mean size, or 3.7 decades in a rate at 250 °C), and rev-vdW-DF2 by 0.30 eV (59%). A second check judged r²SCAN+rVV10's mean errors by pass marks that we fixed beforehand. Its measurements are mostly of small molecules, and its desorptions mostly of weakly bound ones, near 200 K. The 55 free-energy barriers to desorption from metals were 22% off, mostly too high, which passes, but is no better than guessing one value for all (rev-vdW-DF2 was 30% off, mostly too low, and misses). Without Au and Ag r²SCAN+rVV10's error is 32%, which would miss. The 31 on bare oxides and graphite were 18% off, which passes (rev-vdW-DF2 was 29% off, and misses). The 20 prefactors of desorption were 1.5 decades off, mostly too high, which only just passes, but is no better than guessing one value for all. The 16 free-energy barriers to a first reaction on metals were 26% off, mostly too low, which misses (rev-vdW-DF2 was 26% off, mostly too low, and misses). The 14 free-energy barriers to a layer's decomposition on metals were 51% off, mostly too high, which misses, and is no better than guessing one value for all (rev-vdW-DF2 was 50% off, and misses). The worst was four times too high, in a perfect layer that left its fragments no free site, and 3 more layers gave no value. The 10 chances that a precursor reacts at a collision were 4.2 decades off, too high in 8, which misses, and is no better than guessing one value for all (rev-vdW-DF2 was 4.0 decades off, too high in 8, and misses). About half of those references are our estimates from the dose that saturates a face, whereas the calculation is for its best site. The 12 chances that H₂ or CH₄ reacts at a collision with a metal were 1.6 decades off, too high in 12, which passes (rev-vdW-DF2 was 1.0 decades off, too high in 10, and passes). The 43 full layers' densities were 27% off, which misses. On metals the outcome was right for 42 of 43 molecules that react on heating, and 18 of 27 that leave whole, which misses. Another 5 of its slowest cases hadn't ended. No rate was checked for a precursor of Mo, Ru or Hf, on a native oxide, or for any precursor on a layer.", "definitions": "Energies are electronic ones, in eV, with no zero-point term. A binding energy, a top and a reaction energy count from the surface and the molecule apart, and are negative where they lie lower. A reaction's top is its highest saddle, or what stands in for one, and its products may lie higher still. Its barrier is that top above the whole molecule's bound state, as it's given. No barrier was searched between that state and the gas or a path's start, so the desorption barrier is taken as the binding's size. A reaction's values are those of the site where its path was followed, and its product may lie lower at another. A table of the fastest reaction's rates takes each method's own fastest at each temperature. But on a layer each reaction's way in from the gas was followed too, and gives the top where it's the harder step. A layer's loss counts from the intact layer, with any co-reactant apart. It's that of one of the better-held molecules, so a weaker one may go sooner, and the last ones later. A method that has no value for it is given r²SCAN+rVV10's in the fates. Those and the uptakes are a freshly dosed layer's, before any co-reactant. A star marks what is bound to the surface, and ·H a molecule or ligand that has taken up a hydrogen.", "rates": {"about": "Rates are by transition-state theory, from each named method's energies on r²SCAN+rVV10's structures, with a value for each temperature. The spread is the range of the methods' logarithms. rev-vdW-DF2 and optB88-vdW are close kin, so their agreement shows little. Gases are ideal, with their translation, rigid rotation, symmetry number and spin. Calculated vibrations are r²SCAN+rVV10's harmonic ones, of the whole molecule and of the surface's light atoms that it engages. A small imaginary one counts as real, and any under 50 cm⁻¹ is raised to that. Estimated vibrations come from a rule of ours, which turns a gas's rigid motions into soft vibrations and is fitted to calculated ones, so their prefactors are only typical ones. On 919 calculated states, most of them outside that fit, it misses the free energy's thermal part by 12% on average (about 13-fold in a rate at 280 °C), and by far more with bulky ligands, so it's shifted to match a like calculated state where there is one. For a bulky precursor that is bonded or reacting on an insulator's layer, that shift instead comes from fits of ours to how tightly its structure is held, made on about 4,000 calculated states. With each face left out in turn, they miss those states' thermal part by 5% on average (about threefold in a rate at 250 °C). They're less sure in the most crowded states, and at a top that is no saddle. On a conductor's layer the same fits are used, and are less sure, since they were made on insulators. They're corrected there by half of their mean miss on the clean face, for that precursor or else for others. Every site is taken to cover 0.2 nm², to match the calculated one, to ignore its neighbours and to trap each molecule that strikes it while it's empty. Desorption follows from that by detailed balance. “At once” marks a constant over kT/h, about 10¹³ s⁻¹, where this theory fails and no spread is given. A reaction's rate is how fast an unreacted site is converted for good, if that were its only reaction. A product can fall back until its by-product leaves, or until a further step uses it up, which is assumed to take a second. Only the time that a site spends unreacted is counted, so a rate can exceed that step's. A layer's group that leaves as a molecule counts as lost only once it's in the gas. An H atom that splits off an arriving molecule on a metal is assumed not to return. The rate includes the wait for a molecule, so it can't exceed the collisions, and methods that all reach that limit may still differ on the barrier. Tunnelling, other conformers and a weakly bound molecule's free gliding are left out, so the spread isn't the whole error. These are single steps on an ideal face, and not rates of growth.", "celsius": [150, 250, 350], "pressures_Pa": {"precursor": 10, "inhibitor": 100, "co-reactant": 100}}, "surfaces": {"Ru(0001)": {"is": "bare Ru(0001)", "work_function_eV": {"r²SCAN+rVV10": 5.15}}, "ZrO₂": {"is": "hydroxylated monoclinic ZrO₂(-111), with 4.5 bridging OH per nm²", "note": "Every OH bridges two Zr, whereas half of those on the like face of HfO₂ are terminal, so the two differ in their sites as well as their cation.", "slab's_band_edges_from_the_vacuum_eV": {"r²SCAN+rVV10": {"highest_filled": -6.52, "lowest_empty": -2.09}, "HSE06-D3(BJ)": {"highest_filled": -7.22, "lowest_empty": -1.67}}}}, "precursor_on_the_clean_surfaces": {"Ru(0001)": {"cell": "1.01 nm², 64 atoms before the gas, 3×3 k-points and 540 eV", "doubts": ["Some of these results are doubtful; see the notes after them."], "whole_molecule": {"held_by": "10 bonds between its C and the face's Ru, 3 bonds between its Ru and the face's Ru and 1 bond between its O and the face's Ru", "shortest_distances_Å": {"its C to the face's Ru": 2.0, "its Ru to the face's Ru": 2.66, "its O to the face's Ru": 2.19}, "its_most_stretched_bond": "Ru–C, by 61%", "bader_charge_of_the_bound_molecule_e": -1.39, "binding_energy_eV": {"r²SCAN+rVV10": -4.17, "rev-vdW-DF2": -3.54, "optB88-vdW": -3.2, "spread": "0.97 eV (23%)"}, "vibrations": "calculated", "desorption": {"log10_prefactor_per_second_at_250_C": 18.9, "log10_rate_constant_per_second": {"r²SCAN+rVV10": [-32.3, -22.5, -15.8], "rev-vdW-DF2": [-24.7, -16.3, -10.7], "optB88-vdW": [-20.7, -13.1, -8.0], "spread": [11.6, 9.4, 7.8]}}}, "fastest_reaction_by_r²SCAN+rVV10_at_250_C": {"equation": "Ru(tmm)(CO)₃ → C₇H₅O₃Ru* + H*, by C–H scission", "doubts": ["Its top is the highest structure on the lowest way through all that DFT's search calculated, and may be no true saddle.", "Some of these results are doubtful; see the notes after them."], "sort": "scission of one of its C–H bonds", "lengths_at_its_top_Å": {"C–H, parting": 1.57}, "bader_charge_of_the_gas's_atoms_at_its_end_e": -1.74, "barrier_eV": {"r²SCAN+rVV10": 0.26, "rev-vdW-DF2": 0.26, "optB88-vdW": 0.31, "spread": "0.05 eV (19%)"}, "top_eV": {"r²SCAN+rVV10": -3.91, "rev-vdW-DF2": -3.27, "optB88-vdW": -2.89, "spread": "1.02 eV (26%)"}, "reaction_energy_eV": {"r²SCAN+rVV10": -4.55, "rev-vdW-DF2": -3.88, "optB88-vdW": -3.49, "spread": "1.06 eV (23%)"}, "vibrations": "calculated", "log10_prefactor_per_second_at_250_C": 13.1, "notes_on_the_results": {"doubts": ["An approximate top stands in for its transition state, so its rate is rough."]}}, "log10_rate_of_the_fastest_reaction_per_site_per_second": {"r²SCAN+rVV10": [4.2, 4.2, 4.1], "rev-vdW-DF2": [4.2, 4.2, 4.1], "optB88-vdW": [4.2, 4.2, 4.1], "spread": [0.0, 0.0, 0.0]}, "other_reactions": [{"equation": "Ru(tmm)(CO)₃ → Ru(tmm)(CO)₂* + CO*", "doubts": ["Some of these results are doubtful; see the notes after them."], "r²SCAN+rVV10": {"reaction_energy_eV": -4.26}, "notes_on_the_results": {"doubts": ["At 250 °C its product mostly falls back.", "Its top has no imaginary vibration among the atoms that were moved, so it's very flat, or needs more of the face to move.", "Its reaction energy is that of a lower form of the product, to which no way was calculated."]}}], "notes_on_the_results": {"doubts": ["The bound molecule has a bond far longer than in the gas (Ru–C, by 61%), so it's only loosely called whole. Its binding, and the barriers that count from it, are those of a molecule that has already opened or partly come apart."]}}, "ZrO₂": {"cell": "1.33 nm², 126 atoms before the gas, 1×1 k-points and 540 eV", "whole_molecule": {"held_by": "1 bond between its O and the face's Zr", "shortest_distances_Å": {"its O to the face's Zr": 2.66}, "bader_charge_of_the_bound_molecule_e": -0.01, "binding_energy_eV": {"r²SCAN+rVV10": -0.78, "rev-vdW-DF2": -0.59, "optB88-vdW": -0.81, "HSE06-D3(BJ)": -0.89, "ωB97M-V": -0.82, "spread": "0.30 eV (38%)"}, "vibrations": "calculated", "desorption": {"log10_prefactor_per_second_at_250_C": 17.4, "log10_rate_constant_per_second": {"r²SCAN+rVV10": [9.4, 11.0, 12.0], "rev-vdW-DF2": [11.8, 12.9, "at once"], "optB88-vdW": [9.1, 10.7, 11.8], "HSE06-D3(BJ)": [8.2, 10.0, 11.2], "ωB97M-V": [8.9, 10.6, 11.7], "spread": [3.6, 2.9, null]}}}, "fastest_reaction_by_r²SCAN+rVV10_at_250_C": {"equation": "O–H* + Ru(tmm)(CO)₃ → O–Ru(CO)₃(tmm·H)*", "doubts": ["Some of these results are doubtful; see the notes after them."], "sort": "addition of the face's O–H to its tmm ligand and its Ru", "lengths_at_its_top_Å": {"O–H, parting": 0.97, "H–C, forming": 2.13, "Ru–O, forming": 2.7}, "bader_charge_of_the_gas's_atoms_at_its_end_e": 0.59, "barrier_eV": {"r²SCAN+rVV10": 1.01, "rev-vdW-DF2": 0.97, "optB88-vdW": 0.93, "HSE06-D3(BJ)": 1.07, "ωB97M-V": 1.27, "spread": "0.34 eV (34%)"}, "top_eV": {"r²SCAN+rVV10": 0.22, "rev-vdW-DF2": 0.39, "optB88-vdW": 0.13, "HSE06-D3(BJ)": 0.19, "ωB97M-V": 0.44, "spread": "0.31 eV (141%)"}, "reaction_energy_eV": {"r²SCAN+rVV10": -0.71, "rev-vdW-DF2": -0.53, "optB88-vdW": -0.81, "HSE06-D3(BJ)": -0.79, "ωB97M-V": -0.65, "spread": "0.28 eV (39%)"}, "vibrations": "calculated", "log10_prefactor_per_second_at_250_C": 13.1, "notes_on_the_results": {"doubts": ["By r²SCAN+rVV10 at 250 °C its product mostly falls back, so its rate rests on the assumed further step, and would be higher if that is quicker.", "A path with a saddle 0.37 eV lower was passed over, for its poorer product or its other stages.", "Its reaction energy is that of a lower form of the product, to which no way was calculated."]}}, "log10_rate_of_the_fastest_reaction_per_site_per_second": {"r²SCAN+rVV10": [-6.0, -7.5, -7.0], "rev-vdW-DF2": [-8.2, -9.2, -8.8], "optB88-vdW": [-4.9, -6.5, -6.4], "HSE06-D3(BJ)": [-4.6, -6.3, -7.0], "ωB97M-V": [-6.9, -8.0, -6.8], "spread": [3.6, 2.9, 2.4]}, "other_reactions": [{"equation": "Ru(tmm)(CO)₃ → RuC₇H₆O₃*, with new covalent bonds", "doubts": ["Some of these results are doubtful; see the notes after them."], "r²SCAN+rVV10": {"reaction_energy_eV": -0.58}, "notes_on_the_results": {"doubts": ["At 250 °C its product mostly falls back.", "Its reaction energy is that of a lower form of the product, to which no way was calculated."]}}, {"equation": "Ru(tmm)(CO)₃ → Ru(tmm)(CO)₂* + CO", "r²SCAN+rVV10": {"top_eV": 0.7, "reaction_energy_with_the_by_product_in_the_gas_eV": 0.45}}]}}, "inhibitor_on_the_clean_surfaces": {"Ru(0001)": {"cell": "1.01 nm², 64 atoms before the gas, 3×3 k-points and 510 eV", "whole_molecule": {"held_by": "6 bonds between its C and the face's Ru", "shortest_distances_Å": {"its C to the face's Ru": 2.1}, "its_most_stretched_bond": "C–C, by 18%", "bader_charge_of_the_bound_molecule_e": -0.62, "binding_energy_eV": {"r²SCAN+rVV10": -3.57, "rev-vdW-DF2": -3.21, "optB88-vdW": -3.04, "spread": "0.53 eV (15%)"}, "vibrations": "calculated", "desorption": {"log10_prefactor_per_second_at_250_C": 18.8, "log10_rate_constant_per_second": {"r²SCAN+rVV10": [-23.7, -15.5, -10.0], "rev-vdW-DF2": [-19.3, -12.0, -7.1], "optB88-vdW": [-17.3, -10.4, -5.7], "spread": [6.4, 5.1, 4.3]}}}, "fastest_reaction_by_r²SCAN+rVV10_at_250_C": {"equation": "hexyne → C₆H₉* + H*, by C–H scission", "doubts": ["Some of these results are doubtful; see the notes after them."], "sort": "scission of one of its C–H bonds", "lengths_at_its_top_Å": {"C–H, parting": 1.59}, "bader_charge_of_the_gas's_atoms_at_its_end_e": -0.98, "barrier_eV": {"r²SCAN+rVV10": 0.36, "rev-vdW-DF2": 0.35, "optB88-vdW": 0.42, "spread": "0.07 eV (19%)"}, "top_eV": {"r²SCAN+rVV10": -3.21, "rev-vdW-DF2": -2.86, "optB88-vdW": -2.62, "spread": "0.59 eV (18%)"}, "vibrations": "calculated", "log10_prefactor_per_second_at_250_C": 13.2, "notes_on_the_results": {"doubts": ["By r²SCAN+rVV10 at 250 °C its H could return within a second, so its rate holds only if that H is carried off.", "Its reaction energy is that of a lower form of the product, to which no way was calculated."]}}, "log10_rate_of_the_fastest_reaction_per_site_per_second": {"r²SCAN+rVV10": [5.5, 5.4, 5.4], "rev-vdW-DF2": [5.5, 5.4, 5.4], "optB88-vdW": [5.5, 5.4, 5.4], "spread": [0.0, 0.0, 0.0]}}, "ZrO₂": {"cell": "1.33 nm², 126 atoms before the gas, 1×1 k-points and 540 eV", "whole_molecule": {"held_by": "no bond or hydrogen bond, going by distances", "shortest_distances_Å": {"its H to the face's Zr": 2.79}, "bader_charge_of_the_bound_molecule_e": 0.0, "binding_energy_eV": {"r²SCAN+rVV10": -0.81, "rev-vdW-DF2": -0.67, "optB88-vdW": -0.88, "HSE06-D3(BJ)": -0.95, "ωB97M-V": -0.86, "spread": "0.28 eV (35%)"}, "vibrations": "calculated", "desorption": {"log10_prefactor_per_second_at_250_C": 17.1, "log10_rate_constant_per_second": {"r²SCAN+rVV10": [8.6, 10.2, 11.3], "rev-vdW-DF2": [10.2, 11.6, 12.4], "optB88-vdW": [7.7, 9.5, 10.7], "HSE06-D3(BJ)": [6.9, 8.9, 10.2], "ωB97M-V": [8.0, 9.8, 10.9], "spread": [3.3, 2.7, 2.2]}}}, "fastest_reaction_by_r²SCAN+rVV10_at_250_C": {"equation": "O–H* + hexyne → O–(hexyne·H)*", "doubts": ["Some of these results are doubtful; see the notes after them."], "sort": "addition of the face's O–H across its C≡C bond", "lengths_at_its_top_Å": {"O–C, forming": 2.04}, "bader_charge_of_the_gas's_atoms_at_its_end_e": 0.6, "barrier_eV": {"r²SCAN+rVV10": 1.13, "rev-vdW-DF2": 1.1, "optB88-vdW": 1.15, "HSE06-D3(BJ)": 1.24, "ωB97M-V": 1.28, "spread": "0.18 eV (16%)"}, "top_eV": {"r²SCAN+rVV10": 0.32, "rev-vdW-DF2": 0.43, "optB88-vdW": 0.27, "HSE06-D3(BJ)": 0.29, "ωB97M-V": 0.43, "spread": "0.16 eV (50%)"}, "vibrations": "calculated", "log10_prefactor_per_second_at_250_C": 11.9, "notes_on_the_results": {"doubts": ["Its top is that of an earlier step, on the one way that DFT traced back from its path's start, and another way might be lower.", "A path with a saddle 0.34 eV lower was passed over, for its poorer product or its other stages.", "Its reaction energy is that of a lower form of the product, to which no way was calculated."]}}, "log10_rate_of_the_fastest_reaction_per_site_per_second": {"r²SCAN+rVV10": [-4.3, -3.6, -4.8], "rev-vdW-DF2": [-5.7, -4.8, -6.0], "optB88-vdW": [-3.7, -3.6, -5.2], "HSE06-D3(BJ)": [-4.0, -3.2, -3.3], "ωB97M-V": [-5.6, -4.9, -6.1], "spread": [2.0, 1.7, 2.8]}, "other_reactions": [{"equation": "hexyne → C₆H₁₀*, with new covalent bonds", "doubts": ["Its top is the highest structure on the lowest way through all that DFT's search calculated, and may be no true saddle."], "notes_on_the_results": {"doubts": ["At 250 °C its product mostly falls back."]}}]}}, "inhibitor_layers": {"Ru(0001)": {"form": "a layer of C₆H₉ from hexyne, held by C–Ru bonds (hexyne → C₆H₉* + ½ H₂)", "molecules_in_the_cell": 5, "molecules_per_nm2": 3.2, "height_Å": 4.8, "bonds_to_the_face": {"C–Ru": {"for_each_molecule": 6.4, "mean_Å": 2.18}}, "share_of_the_face_hidden_from_above": 0.94, "widest_opening_from_above_Å": 0.9, "widest_opening_with_one_missing_Å": 1.8, "energy_of_adding_the_first_eV": {"r²SCAN+rVV10": -3.16, "rev-vdW-DF2": -2.88, "optB88-vdW": -2.71, "spread": "0.45 eV (14%)"}, "loss_by_H₂": {"equation": "C₆H₉* + H₂ → hexyne + H*", "doubts": ["Some of these results are doubtful; see the notes after them."], "note": "Its top isn't given, as no sound one was located.", "reaction_energy_with_the_by_product_in_the_gas_eV": {"r²SCAN+rVV10": 1.73, "rev-vdW-DF2": 1.53, "optB88-vdW": 1.47, "spread": "0.26 eV (15%)"}, "vibrations": "calculated", "log10_rate_per_molecule_per_second": {"r²SCAN+rVV10": [-13.5, -7.6, -4.6], "rev-vdW-DF2": [-9.5, -5.5, -3.0], "optB88-vdW": [-8.5, -4.9, -2.5], "spread": [5.0, 2.7, 2.1]}, "notes_on_the_results": {"doubts": ["One of its bonds parts where no saddle was located, so its saddle is that of another stage.", "The layer is crowded, in that its weakest molecule gains 1.7 eV less than a lone one in r²SCAN+rVV10. Any one molecule's loss can relieve that, so a fast loss may only thin the layer."]}}}, "ZrO₂": {"form": "a layer of C₆H₁₁ from hexyne, held by C–O and C–Zr bonds, in place of some of the face's H (hexyne + H* → C₆H₁₁*)", "doubts": ["Some of these results are doubtful; see the notes after them."], "molecules_in_the_cell": 4, "molecules_per_nm2": 3.0, "height_Å": 4.1, "bonds_to_the_face": {"C–Zr": {"for_each_molecule": 1.0, "mean_Å": 2.7}, "C–O": {"for_each_molecule": 1.0, "mean_Å": 1.33}}, "share_of_the_face_hidden_from_above": 0.93, "widest_opening_from_above_Å": 1.7, "widest_opening_with_one_missing_Å": 4.0, "face's_protons_left_in_the_cell": {"O–H": 2}, "energy_of_adding_the_first_eV": {"r²SCAN+rVV10": -1.97, "rev-vdW-DF2": -1.78, "optB88-vdW": -1.91, "HSE06-D3(BJ)": -2.11, "ωB97M-V": -1.86, "spread": "0.33 eV (17%)"}, "notes_on_the_results": {"doubts": ["By r²SCAN+rVV10 this form wouldn't be taken up in 100 s at 100 Pa and then stay for a second, between 100 and 300 °C, so the layer may not form.", "Its first molecule's energy is -1.97 eV in r²SCAN+rVV10, where the separate calculation of its reactions on the clean face gave -1.25, at another site or in another pose or cell."]}}}, "precursor_on_a_full_layer": {"Ru(0001)": {"cell": "1.57 nm², with 175 atoms in the slab and its layer, 2×2 k-points and a cutoff of 540 eV", "not_searched": ["No attack on the inhibitor was searched, since none of the usual sorts suits it and this precursor."], "whole_molecule": {"held_by": "no bond or hydrogen bond, going by distances", "shortest_distances_Å": {"its H to an inhibitor's H": 2.21}, "height_of_its_Ru_above_the_undisturbed_layer's_highest_heavy_atom_Å": 2.8, "bader_charge_of_the_bound_molecule_e": -0.02, "binding_energy_eV": {"r²SCAN+rVV10": -0.45, "rev-vdW-DF2": -0.34, "optB88-vdW": -0.52, "spread": "0.18 eV (40%)"}, "vibrations": "estimated", "desorption": {"log10_rate_constant_per_second": {"r²SCAN+rVV10": ["at once", "at once", "at once"], "rev-vdW-DF2": ["at once", "at once", "at once"], "optB88-vdW": [12.7, "at once", "at once"]}}}, "fastest_reaction_by_r²SCAN+rVV10_at_250_C": {"equation": "Ru(tmm)(CO)₃ → C₇H₅O₃Ru* + H*, by C–H scission", "doubts": ["Some of these results are doubtful; see the notes after them."], "sort": "scission of one of its C–H bonds", "lengths_at_its_top_Å": {"C–H, parting": 1.68}, "barrier_eV": {"r²SCAN+rVV10": 1.91, "rev-vdW-DF2": 2.06, "optB88-vdW": 2.13, "spread": "0.22 eV (12%)"}, "top_eV": {"r²SCAN+rVV10": 1.45, "rev-vdW-DF2": 1.72, "optB88-vdW": 1.6, "spread": "0.27 eV (19%)"}, "reaction_energy_eV": {"r²SCAN+rVV10": 0.57, "rev-vdW-DF2": 0.87, "optB88-vdW": 0.72, "spread": "0.30 eV (53%)"}, "vibrations": "estimated", "log10_prefactor_per_second_at_250_C": 11.4, "notes_on_the_results": {"doubts": ["By r²SCAN+rVV10 at 250 °C its H could return within a second, so its rate holds only if that H is carried off.", "The search moved inhibitors by up to 2.1 Å across the face, and the energies include that. No barrier to those moves was calculated, so the layer may block more than this shows."]}}, "log10_rate_of_the_fastest_reaction_per_site_per_second": {"r²SCAN+rVV10": [-17.9, -15.0, -12.9], "rev-vdW-DF2": [-20.9, -17.1, -14.6], "optB88-vdW": [-17.3, -14.2, -12.3], "spread": [3.6, 2.9, 2.3]}, "other_reactions": [{"equation": "Ru(tmm)(CO)₃ → Ru(tmm)(CO)₂* + CO*", "r²SCAN+rVV10": {"reaction_energy_eV": -0.48}}]}, "ZrO₂": "It isn't given here, since this layer isn't shown to stay at any of these temperatures, by any of the methods."}, "precursor_on_a_layer_with_one_molecule_missing": {"Ru(0001)": {"cell": "1.57 nm², with 160 atoms in the slab and its layer, 2×2 k-points and a cutoff of 540 eV", "not_searched": ["No attack on the inhibitor was searched, since none of the usual sorts suits it and this precursor."], "whole_molecule": {"held_by": "no bond or hydrogen bond, going by distances", "shortest_distances_Å": {"its H to an inhibitor's H": 2.08}, "height_of_its_Ru_above_the_undisturbed_layer's_highest_heavy_atom_Å": 2.1, "bader_charge_of_the_bound_molecule_e": -0.02, "binding_energy_eV": {"r²SCAN+rVV10": -0.55, "rev-vdW-DF2": -0.39, "optB88-vdW": -0.61, "spread": "0.22 eV (40%)"}, "vibrations": "estimated", "desorption": {"log10_rate_constant_per_second": {"r²SCAN+rVV10": [12.4, "at once", "at once"], "rev-vdW-DF2": ["at once", "at once", "at once"], "optB88-vdW": [11.6, 12.8, "at once"]}}}, "fastest_reaction_by_r²SCAN+rVV10_at_250_C": {"equation": "Ru(tmm)(CO)₃ → C₇H₅O₃Ru* + H*, by C–H scission", "doubts": ["Some of these results are doubtful; see the notes after them."], "sort": "scission of one of its C–H bonds", "lengths_at_its_top_Å": {"C–H, parting": 1.55}, "barrier_eV": {"r²SCAN+rVV10": 1.2, "rev-vdW-DF2": 1.31, "optB88-vdW": 1.48, "spread": "0.28 eV (23%)"}, "top_eV": {"r²SCAN+rVV10": 0.65, "rev-vdW-DF2": 0.92, "optB88-vdW": 0.87, "spread": "0.27 eV (42%)"}, "reaction_energy_eV": {"r²SCAN+rVV10": 0.05, "rev-vdW-DF2": 0.36, "optB88-vdW": 0.34, "spread": "0.31 eV"}, "vibrations": "estimated", "log10_prefactor_per_second_at_250_C": 11.6, "notes_on_the_results": {"doubts": ["By r²SCAN+rVV10 at 250 °C its H could return within a second, so its rate holds only if that H is carried off."]}}, "log10_rate_of_the_fastest_reaction_per_site_per_second": {"r²SCAN+rVV10": [-8.1, -7.0, -6.1], "rev-vdW-DF2": [-11.3, -9.5, -8.3], "optB88-vdW": [-10.7, -9.1, -7.9], "spread": [3.2, 2.5, 2.2]}}, "ZrO₂": "It isn't given here, since this layer isn't shown to stay at any of these temperatures, by any of the methods."}, "comparison": {"about": "These are calculated steps on ideal slabs, and no forecast of whether or where a film grows, even where the methods agree. A rule that we built on such steps called 22 of 50 published cases of selective deposition rightly (44%), where always saying “no selectivity” gets 25. What follows comes from the same states as the rates above. The precursor's uptake is how often an empty site gains it for at least a second. Where the bound molecule stays that long, every collision is assumed to count, less any that a calculated saddle before that state turns back. Otherwise it's the collisions times the chance of its likeliest reaction that leaves its central atom there. It has a range where a product can fall back or carry that atom off, or where the whole molecule, if it ignored its neighbours, would fill most sites but leaves within a second, as the further step that uses that state up takes a second or no time. Where r²SCAN+rVV10 has a by-product leave within that second, its calculated exit is the further step, and gives no range. By our own criterion the inhibitor stays where a lone molecule takes the layer's form within 100 s at 100 Pa, and then can't return to the gas within a second. A form that loses an H to a metal, or an acidic one to a bare metallic nitride's N or a metal's adsorbed O (whose hop to the metal is assumed), stays instead unless it's over 0.2 eV uphill in free energy, with that H adsorbed or gone as H₂ at 0.1 Pa, and always where we lack the H's energy. The layer is then taken to be complete, unless heat removes one of its molecules, or takes one over the top of a scission on a metal (other than a β hydrogen's), within a second, which may only thin it, and the precursor then has no rate. Nor has it where a form that wouldn't last crosses such a top, or loses one of two fragments other than H, sooner than it returns to the gas. Otherwise, where no form stays the surface is taken to be clean, though a few molecules may still break there, and where only another form does, whose layer wasn't calculated, the precursor has no rate. A layer is full by our own cut-off on what a further molecule gains, and a missing molecule's site is as it was before the inhibitor came. Further bonds, cross-links and reactions of a molecule's leftover ligands are left out, and only a few sorts of loss were searched. A form that has given off a by-product is assumed not to return, though on a hydroxylated oxide it might, by taking a neighbouring OH's proton.", "the_inhibitor's_fate": {"Ru(0001)": {"note": "These leave out its decomposition, which has no calculated rate.", "r²SCAN+rVV10": ["stays unless it decomposes", "stays unless it decomposes", "stays unless it decomposes"], "rev-vdW-DF2": ["stays unless it decomposes", "stays unless it decomposes", "stays unless it decomposes"], "optB88-vdW": ["stays unless it decomposes", "stays unless it decomposes", "stays unless it decomposes"]}, "ZrO₂": {"r²SCAN+rVV10": ["doesn't stay by the paths that were found", "doesn't stay by the paths that were found", "doesn't stay by the paths that were found"], "rev-vdW-DF2": ["doesn't stay by the paths that were found", "doesn't stay by the paths that were found", "doesn't stay by the paths that were found"], "optB88-vdW": ["doesn't stay by the paths that were found", "doesn't stay by the paths that were found", "doesn't stay by the paths that were found"], "HSE06-D3(BJ)": ["doesn't stay by the paths that were found", "doesn't stay by the paths that were found", "doesn't stay by the paths that were found"], "ωB97M-V": ["doesn't stay by the paths that were found", "doesn't stay by the paths that were found", "doesn't stay by the paths that were found"]}}, "log10_of_the_precursor's_uptake_on_Ru(0001)_over_that_on_ZrO₂": {"without the inhibitor": {"r²SCAN+rVV10": ["5.7 to 10.3", "5.6 to 11.6", "5.5 to 11.1"], "rev-vdW-DF2": ["7.9 to 12.4", "7.3 to 13.4", "6.9 to 12.9"], "optB88-vdW": ["5.9 to 9.1", "5.7 to 10.7", "5.6 to 10.6"], "spread": [3.3, 2.7, 2.3]}}, "at_250_C": {"the inhibitor": "By r²SCAN+rVV10, on Ru(0001) the inhibitor stays unless it decomposes, and on ZrO₂ it doesn't stay by the paths that were found. On Ru(0001) one more molecule would still lower the free energy, by about 0.1 eV, so a real layer may be denser, and may block better. On Ru(0001) no rate is given for the layer's loss by heat. On ZrO₂ the inhibitor would react in about 10^3.6 s, so a longer dose or a slightly lower barrier would leave some of it. The film's own surface is like Ru(0001), so in this model further doses of the inhibitor would fare on the film as they do there.", "without the inhibitor": "By r²SCAN+rVV10, on Ru(0001) the precursor binds by 4.2 eV and stays, and is assumed to be taken up at every collision, which is an upper limit, as any barrier on its way in is left out. On Ru(0001) its bound state already has a bond far longer than in the gas, and so is partly reacted. On ZrO₂ the precursor is taken up by reacting (O–H* + Ru(tmm)(CO)₃ → O–Ru(CO)₃(tmm·H)*), at about 10^-7 s⁻¹, or at about 10^-1 s⁻¹ if the product of another path (Ru(tmm)(CO)₃ → RuC₇H₆O₃*, with new covalent bonds), which can fall back, is used up at once. On ZrO₂ that reaction may have an easier way than the one that is given, so the rate may be too low. Its calculated uptake is at least tenfold faster on Ru(0001) by all 3 methods."}}, "run_times": {"about": "Measured hours of all the calculations that this pair draws on, most of which other records share. A card is a GPU.", "programs": ["dft", "dft", "PET-MAD-S 1.6.0", "simple-dftd3 1.7"], "r²SCAN+rVV10": {"core_hours": 1303.28, "card_hours": 1.6}, "rev-vdW-DF2": {"core_hours": 191.92}, "optB88-vdW": {"core_hours": 190.63}, "HSE06-D3(BJ)": {"core_hours": 7.78, "card_hours": 0.18}, "ωB97M-V": {"core_hours": 41.49, "card_hours": 0.42}, "searches, and other runs": {"core_hours": 478.37, "card_hours": 0.29}}}